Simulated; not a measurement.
{"material": "amorphous SiO₂/largely crystalline HfO₂ with an oxide layer of 75% Dy and 25% Ta", "family": "dipole layers between amorphous silica and largely crystalline hafnia", "design": {"dopant": "Dy", "codopant": "Ta", "share": 25}, "added_cations_1e14_per_cm2": {"Dy": 5.44, "Ta": 1.81}, "method": "Learned potentials made this structure. NEP89 quenched the two films, and PET-MAD relaxed them, and then, with every mass set to 25 u, melted the middle of the stack at 5000 K, held it at 3200 K for 4.5 ps, cooled it to 1400 K in 9 ps and then to 100 K, and relaxed it. r²SCAN in our DFT code at 500 eV (PAW, Γ point, dipole correction) then relaxed it for up to 12 steps, towards 0.12 eV/Å. Atoms tagged 0 stayed where the potentials put them, and those tagged 2 moved as one body. The undoped stacks' and crystalline oxides' values were calculated beforehand in our DFT code, with the same PAW files. A threshold shift is the vacuum step of a blank, which is the same stack with a layer of HfO₂, less this stack's. The learned potential is poor for open 4f shells, so it melted Y in place of Dy, and only the DFT relaxation tells the two apart. There Dy is trivalent, with its 4f electrons held in the core, so their levels are left out of the gap.", "check_against_measurements": "This method missed its check: for six elements, differences between mean shifts were 0.32 V off, where 0.25 was allowed and predicting no change gives 0.44. That supports a large change's direction, and not its size. The other quantities are unchecked. Measured with Dy alone, in other stacks: about −0.25 V from a 1 nm cap, of which an unknown share reached the interface (Van Elshocht et al., Journal of Vacuum Science and Technology B 27, 209, 2009).", "limits": "There is no silicon channel, gate metal or fixed charge, and the layer was put at the interface by hand. The potentials have no explicit long-range electrostatics. PET-MAD's energies favour large dipoles more than r²SCAN's do, so it probably exaggerates differences between layers. The slab's free faces can set its gap. The melt's height is fixed by an assumed volume for each oxide, which the added thickness mostly repeats.", "note": "This is one small glass. Its step scatters from glass to glass by 0.6 to 1.2 V, depending on the layer, so only the mean of many is a prediction. A state's shares are as our DFT code divides it among the atoms, and another division would give other shares.", "caution": "Some of these results are doubtful; see the notes after them.", "zero_of_the_shifts": "The blank only adds HfO₂ to HfO₂, which should shift nothing, yet its vacuum step lies 0.26 ± 0.05 V from that of the stack with no layer, for an unknown cause. So the zero of these shifts is unsure by about that much, and those from the blank were mostly more negative than the measured ones.", "threshold_shift_of_all_cells_V": {"mean": -0.302, "standard_error": 0.072, "cells": 127, "mean_from_the_stack_with_no_layer": -0.039}, "r2SCAN": {"vacuum_step_hafnia_less_silica_eV": -0.925, "slab_gap_eV": 4.063, "highest_filled_state_shares": {"O": 0.95, "Si": 0.0, "Hf": 0.05, "Dy": 0.0, "Ta": 0.0}, "lowest_empty_state_shares": {"O": 0.41, "Si": 0.02, "Hf": 0.03, "Dy": 0.05, "Ta": 0.49}, "threshold_shift_V": -0.916, "largest_force_left_eV_per_angstrom": 0.089, "dopants": {"Dy": {"effective_coordination_number": 5.04, "oxygen_bond_angstrom": 2.232, "share_of_its_oxygens_on_Si": 0.42, "share_of_its_oxygens_on_Hf": 0.46}, "Ta": {"effective_coordination_number": 4.22, "oxygen_bond_angstrom": 1.883, "share_of_its_oxygens_on_Si": 0.33, "share_of_its_oxygens_on_Hf": 0.33}}, "Si_O_Si_bridges": 42, "oxygens_on_one_Si": 12, "O_O_bonds": 0}, "structure_from_the_learned_potentials": {"cell_angstrom": [10.5, 10.5, 30.0], "elements": "O Si O Si O O Si Si O Si O Si O O O O Si O O O O Si Si O O O Si O O O O O Si O O O O Si O O O O Si O O Si Si Si O O O Si O O Si O O O O O O Si Si O O O O O Si Si Si Si O Hf O O Hf O O O Hf Hf O O O Hf O Hf O Hf O O Hf O O O O Hf O O O O O Hf Hf O O Hf Hf O O Hf Hf O Hf O O Hf O O O O O O O O Hf O Hf O Hf O O O O O O Hf O O O Hf Hf Hf O O Dy O O O O O O Dy Dy O O O Ta Ta Dy Dy O O Dy O", "tags": "0011100001111100010101111001100101010111011010111111001101100000000000111122222221121211112122221211111121212222222221211112222111221212111121111111111111111111111111", "positions_angstrom": [[10.264, 2.8, 5.708], [2.263, 7.018, 7.252], [2.784, 3.512, 13.01], [7.491, 8.993, 12.156], [5.191, 5.285, 12.768], [3.798, 2.827, 8.497], [10.419, 5.594, 7.748], [8.931, 3.667, 6.217], [3.517, 6.931, 6.249], [4.894, 5.209, 11.132], [4.484, 3.668, 10.761], [3.233, 2.865, 10.018], [9.794, 6.314, 13.839], [5.109, 0.289, 11.225], [2.628, 7.058, 8.833], [5.298, 7.05, 8.073], [6.586, 6.3, 8.665], [6.952, 7.562, 12.612], [7.691, 7.498, 8.73], [8.92, 6.408, 10.814], [1.378, 5.684, 7.069], [10.298, 9.149, 11.479], [5.171, 0.007, 12.844], [9.262, 2.44, 10.223], [2.624, 9.038, 10.555], [4.754, 1.205, 6.556], [3.985, 2.627, 6.893], [7.17, 9.429, 10.653], [10.349, 0.645, 15.798], [5.816, 10.239, 8.526], [1.142, 0.468, 6.338], [0.429, 8.342, 17.259], [9.658, 3.0, 8.778], [5.07, 1.315, 13.773], [2.437, 2.69, 6.344], [0.061, 3.751, 12.224], [10.167, 6.987, 8.524], [0.689, 6.906, 13.342], [2.012, 3.825, 10.554], [6.774, 10.08, 13.166], [7.506, 3.908, 5.43], [4.914, 8.372, 10.097], [5.699, 9.765, 10.072], [3.308, 9.922, 7.648], [0.684, 10.482, 11.304], [5.055, 7.336, 6.486], [1.821, 10.4, 10.138], [9.072, 7.407, 9.599], [6.144, 5.682, 10.158], [9.038, 9.315, 12.522], [9.588, 8.847, 10.084], [1.597, 4.205, 12.104], [1.452, 8.335, 6.744], [1.031, 9.946, 8.745], [3.433, 7.71, 10.089], [2.696, 1.293, 10.21], [5.306, 8.948, 6.262], [1.677, 5.706, 12.796], [7.95, 3.614, 12.207], [5.923, 6.235, 5.62], [10.247, 4.506, 8.93], [1.723, 9.815, 7.323], [6.281, 4.722, 6.192], [6.855, 5.044, 7.681], [4.933, 3.802, 6.264], [8.547, 2.899, 7.6], [9.44, 5.187, 6.527], [0.447, 2.175, 8.193], [0.943, 2.064, 6.623], [4.836, 10.209, 7.221], [5.647, 1.748, 15.266], [9.261, 2.78, 11.84], [9.393, 5.56, 18.653], [0.425, 9.111, 19.226], [0.458, 6.229, 24.506], [0.453, 8.671, 24.568], [9.208, 2.283, 24.145], [2.204, 6.278, 22.547], [3.954, 6.228, 24.504], [2.205, 1.03, 22.563], [2.204, 7.524, 24.136], [4.011, 3.605, 19.212], [2.894, 1.943, 18.424], [9.205, 9.003, 22.754], [2.102, 4.734, 19.013], [5.707, 2.283, 24.145], [5.709, 2.547, 19.119], [5.481, 1.124, 20.456], [0.695, 2.377, 20.348], [2.342, 6.23, 20.421], [5.702, 6.282, 22.547], [5.359, 3.367, 15.146], [0.457, 4.865, 23.029], [2.205, 3.748, 22.748], [7.456, 8.671, 24.57], [0.456, 3.427, 24.564], [6.504, 7.396, 18.385], [9.205, 7.526, 24.138], [10.483, 2.948, 17.343], [3.921, 10.383, 20.987], [4.147, 8.364, 16.93], [2.68, 3.642, 15.68], [9.66, 0.25, 18.852], [9.043, 6.473, 20.411], [3.955, 10.117, 23.046], [0.516, 10.332, 20.939], [9.208, 6.278, 22.551], [0.065, 4.005, 19.086], [7.457, 10.119, 23.048], [5.707, 3.753, 22.75], [7.457, 0.985, 24.522], [2.206, 2.28, 24.146], [0.455, 10.117, 23.046], [9.209, 3.749, 22.746], [7.459, 4.865, 23.027], [0.459, 0.984, 24.522], [3.954, 8.669, 24.566], [7.242, 9.196, 19.249], [3.957, 0.983, 24.521], [3.802, 2.38, 20.812], [4.078, 4.967, 20.894], [5.458, 10.217, 18.918], [2.226, 10.015, 18.881], [5.707, 9.007, 22.758], [7.459, 3.428, 24.56], [5.706, 1.034, 22.563], [5.705, 7.525, 24.136], [8.794, 2.742, 19.332], [5.161, 6.709, 17.04], [7.173, 7.795, 20.757], [3.955, 4.864, 23.029], [2.204, 9.003, 22.755], [7.442, 5.235, 20.841], [9.206, 1.03, 22.565], [2.267, 10.314, 16.134], [7.454, 6.23, 24.5], [5.039, 5.252, 18.446], [2.309, 1.043, 20.384], [0.238, 5.092, 20.913], [7.463, 0.236, 20.712], [3.955, 3.426, 24.562], [9.455, 1.336, 20.517], [3.866, 10.173, 17.588], [5.715, 6.385, 20.304], [4.079, 5.958, 15.238], [6.567, 7.031, 15.642], [1.672, 1.957, 16.535], [4.327, 9.238, 13.285], [1.405, 7.861, 14.506], [9.061, 8.161, 19.132], [9.416, 8.879, 15.132], [0.63, 7.919, 12.068], [7.244, 1.553, 15.534], [5.142, 7.354, 13.844], [8.469, 7.734, 16.801], [4.735, 1.031, 16.372], [3.912, 7.346, 20.007], [3.718, 6.378, 11.009], [0.727, 9.224, 15.68], [3.855, 4.246, 14.45], [8.675, 0.359, 14.289], [8.17, 5.653, 12.58], [9.393, 1.49, 12.754], [7.791, 9.681, 17.338], [8.712, 1.542, 17.387], [0.785, 7.512, 20.287]]}, "structure_after_r2SCAN": {"cell_angstrom": [10.5, 10.5, 30.0], "elements": "O Si O Si O O Si Si O Si O Si O O O O Si O O O O Si Si O O O Si O O O O O Si O O O O Si O O O O Si O O Si Si Si O O O Si O O Si O O O O O O Si Si O O O O O Si Si Si Si O Hf O O Hf O O O Hf Hf O O O Hf O Hf O Hf O O Hf O O O O Hf O O O O O Hf Hf O O Hf Hf O O Hf Hf O Hf O O Hf O O O O O O O O Hf O Hf O Hf O O O O O O Hf O O O Hf Hf Hf O O Dy O O O O O O Dy Dy O O O Ta Ta Dy Dy O O Dy O", "tags": "0011100001111100010101111001100101010111011010111111001101100000000000111122222221121211112122221211111121212222222221211112222111221212111121111111111111111111111111", "positions_angstrom": [[10.264, 2.8, 5.708], [2.263, 7.018, 7.252], [2.511, 3.435, 12.977], [7.383, 9.011, 12.19], [5.369, 5.293, 12.659], [3.798, 2.827, 8.497], [10.419, 5.594, 7.748], [8.931, 3.667, 6.217], [3.517, 6.931, 6.249], [4.88, 5.196, 11.112], [4.404, 3.672, 10.772], [3.173, 2.874, 10.003], [9.504, 6.192, 13.694], [4.976, 0.264, 11.166], [2.628, 7.058, 8.833], [5.298, 7.05, 8.073], [6.586, 6.3, 8.665], [6.883, 7.588, 12.671], [7.691, 7.498, 8.73], [8.887, 6.365, 10.772], [1.378, 5.684, 7.069], [10.198, 9.179, 11.521], [4.947, -0.082, 12.774], [9.246, 2.373, 10.193], [2.562, 9.022, 10.58], [4.754, 1.205, 6.556], [3.985, 2.627, 6.893], [7.099, 9.415, 10.668], [9.7, 0.611, 15.95], [5.816, 10.239, 8.526], [1.142, 0.468, 6.338], [-0.246, 8.31, 17.311], [9.658, 3.0, 8.778], [4.66, 1.186, 13.717], [2.437, 2.69, 6.344], [-0.111, 3.832, 12.085], [10.167, 6.987, 8.524], [0.404, 6.853, 13.359], [1.946, 3.865, 10.503], [6.572, 10.112, 13.119], [7.506, 3.908, 5.43], [4.864, 8.356, 10.07], [5.647, 9.751, 10.058], [3.308, 9.922, 7.648], [0.632, 10.476, 11.32], [5.055, 7.336, 6.486], [1.771, 10.393, 10.158], [9.064, 7.399, 9.597], [6.13, 5.666, 10.134], [8.919, 9.433, 12.528], [9.541, 8.844, 10.108], [1.429, 4.232, 12.024], [1.452, 8.335, 6.744], [1.031, 9.946, 8.745], [3.39, 7.703, 10.114], [2.618, 1.311, 10.209], [5.306, 8.948, 6.262], [1.514, 5.689, 12.861], [7.789, 3.467, 12.106], [5.923, 6.235, 5.62], [10.247, 4.506, 8.93], [1.723, 9.815, 7.323], [6.281, 4.722, 6.192], [6.855, 5.044, 7.681], [4.933, 3.802, 6.264], [8.547, 2.899, 7.6], [9.44, 5.187, 6.527], [0.447, 2.175, 8.193], [0.943, 2.064, 6.623], [4.836, 10.209, 7.221], [5.089, 1.628, 15.241], [9.173, 2.742, 11.804], [8.63, 5.584, 18.647], [-0.318, 9.124, 19.265], [-0.33, 6.243, 24.512], [-0.336, 8.684, 24.574], [8.419, 2.296, 24.151], [1.415, 6.292, 22.554], [3.165, 6.241, 24.511], [1.416, 1.044, 22.57], [1.415, 7.538, 24.143], [3.261, 3.628, 19.21], [2.197, 1.95, 18.378], [8.416, 9.017, 22.76], [1.329, 4.741, 19.018], [4.918, 2.296, 24.151], [4.955, 2.575, 19.143], [4.711, 1.141, 20.469], [-0.064, 2.383, 20.319], [1.578, 6.232, 20.434], [4.913, 6.296, 22.553], [4.655, 3.225, 15.222], [-0.332, 4.879, 23.035], [1.416, 3.762, 22.754], [6.667, 8.684, 24.576], [-0.333, 3.441, 24.57], [5.765, 7.426, 18.42], [8.416, 7.54, 24.144], [9.745, 2.955, 17.346], [3.14, 10.399, 20.984], [3.406, 8.322, 17.006], [1.923, 3.722, 15.724], [8.87, 0.229, 18.902], [8.265, 6.473, 20.414], [3.166, 10.131, 23.052], [-0.247, 10.348, 20.953], [8.419, 6.292, 22.557], [-0.701, 4.02, 19.085], [6.668, 10.132, 23.054], [4.918, 3.767, 22.756], [6.668, 0.999, 24.528], [1.417, 2.294, 24.152], [-0.334, 10.131, 23.052], [8.42, 3.762, 22.752], [6.67, 4.878, 23.033], [-0.33, 0.997, 24.528], [3.165, 8.683, 24.572], [6.504, 9.229, 19.27], [3.168, 0.997, 24.527], [3.018, 2.4, 20.802], [3.311, 4.977, 20.889], [4.706, 10.228, 18.948], [1.454, 10.056, 18.856], [4.918, 9.021, 22.764], [6.67, 3.441, 24.566], [4.917, 1.048, 22.57], [4.916, 7.539, 24.143], [8.036, 2.745, 19.33], [4.506, 6.731, 17.024], [6.413, 7.829, 20.777], [3.166, 4.878, 23.035], [1.416, 9.017, 22.761], [6.655, 5.252, 20.838], [8.417, 1.043, 22.571], [1.613, 10.334, 16.115], [6.665, 6.244, 24.506], [4.252, 5.293, 18.413], [1.548, 1.058, 20.388], [-0.56, 5.094, 20.912], [6.695, 0.262, 20.732], [3.166, 3.44, 24.568], [8.693, 1.355, 20.533], [3.161, 10.159, 17.58], [4.94, 6.429, 20.319], [3.645, 5.946, 15.13], [6.021, 7.067, 15.708], [0.939, 1.971, 16.562], [4.18, 9.084, 13.146], [0.904, 7.792, 14.638], [8.319, 8.171, 19.151], [8.826, 8.898, 15.124], [0.483, 7.925, 12.133], [6.701, 1.552, 15.477], [4.973, 7.202, 13.753], [7.823, 7.794, 16.86], [4.204, 0.852, 16.323], [3.134, 7.371, 20.071], [3.688, 6.37, 11.045], [0.114, 9.159, 15.733], [3.204, 4.201, 14.579], [8.31, 0.518, 14.252], [7.888, 5.557, 12.406], [9.416, 1.554, 12.84], [7.058, 9.71, 17.363], [7.995, 1.524, 17.408], [0.033, 7.527, 20.315]]}, "notes_on_the_results": {"known_limit": "Where our DFT code holds a lanthanide's 4f shell in the core, it uses pslibrary's PAW files with an added f projector. That projector was set by agreement with VASP, so a repeat in VASP isn't wholly independent. "}, "run_times": ["melt and quench of 2 cells with the learned potential PET-MAD, 64 runs (166 atoms): 2,088 to 6,981 s each on 4 vCPUs (AMD EPYC, Intel Xeon).", "r²SCAN relaxation in our DFT code, 127 runs (166 atoms): 126 to 1,321 s each on 16 vCPUs (AMD EPYC, Intel Xeon).", "HSE06 single point in our DFT code, 4 runs (166 atoms): 553 to 970 s each on 16 vCPUs (AMD EPYC, Intel Xeon)."]}